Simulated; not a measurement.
{"formula": "Zr5CuBi3", "space_group": "P6_3/mcm", "property": "surface energy and work function", "of": {"face": "(1 1 -2 0)", "termination": "Bi, with Zr at 1.12 Å, 2 Bi at 1.70 Å, 2 Zr at 2.26 Å and Zr4Cu2 at 3.39 Å beneath it as cut"}, "method": {"name": "r²SCAN on a slab", "program": "dft", "known_error": "In our r²SCAN tests, work functions were 0.2 eV too low on average and up to 0.7 (37 faces of 16 crystals), and five elements' mean surface energies within 21% of measurement; compounds' are untested."}, "notes": ["The surface stress is rough: in our test on one face of a metal, it went from 0.8 to 1.9 N/m with the mesh and the thickness.", "The cut isn't flat, but goes round some atoms.", "The cut breaks 26.7 Zr–Bi (3.10 to 3.12 Å) and 17.8 Zr–Zr (3.62 Å) bonds per nm², for the two new faces together.", "The slab is bare and stoichiometric. A learned potential (PET-OMat) chose its cut and starting positions, from which r²SCAN relaxed it. A reconstruction may have been missed, and no other thickness was tried.", "The values leave out spin–orbit coupling."], "structure": {"cell": {"a": 8.778, "c": 5.907}, "sites": [["Zr", "4d", "1/3", "2/3", 0], ["Zr", "6g", 0.2582, 0, 0.25], ["Cu", "2b", 0, 0, 0], ["Bi", "6g", 0.6137, 0, 0.25]], "relaxed_in": "r²SCAN", "starting_structure": "a measured one from the Crystallography Open Database", "slab": {"atoms": 54, "thickness_A": 13.2, "surface_cell": {"a": 5.91, "b": 15.2, "gamma": 90.0}}}, "values": {"surface_energy_J_per_m2": 1.21, "work_function_eV": 4.05, "tensile_surface_stress_averaged_over_directions_N_per_m": 1.7, "outer_atoms_move_out_from_slab_middle_A": {"Bi": -0.45}}, "ground_state": {"method": "r²SCAN", "program": "dft", "energy_above_hull_meV_per_atom": 0, "magnetic_order": "none"}, "notes_on_the_results": {"notes": ["Another cut of this face gives 1.23 J/m²."]}, "run_times": {"this_property": ["The learned potential PET-OMat, first guess at the structure, which DFT may not use (18 atoms): 12 s on 4 vCPUs (AMD EPYC).", "The learned potential PET-OMat, screening and relaxations of candidate slabs, 4 runs: from 44 s (at most 112 atoms, 1 face) to 3.1 min (at most 112 atoms, 11 faces) on 16 vCPUs, summing to 6.0 min.", "r²SCAN relaxation in a fixed cell, 6 runs (cell with vacuum): from 44 s (36 atoms, 35 k-points, 4 steps) to 3.4 min (72 atoms, 15 k-points, 6 steps) on 16 vCPUs (AMD EPYC), summing to 7.8 min.", "r²SCAN single point, 10 runs: from 17 s (18 atoms, 539 k-points) to 2.7 min (72 atoms, 28 k-points, cell with vacuum) on 16 vCPUs (AMD EPYC), summing to 12 min.", "Together these used 6.8 vCPU-hours.", "These runs were for 6 cuts of its faces together."]}}